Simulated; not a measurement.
{"formula": "Ca2MnRh2", "space_group": "Immm", "property": "Bader charges", "method": {"name": "r²SCAN, with Bader's analysis of the density", "program": "our DFT code", "known_error": "In our tests on over 100 crystals, our DFT code's and VASP's mean charges of an element differed by 0.01 e in the median, and by about 0.3 e at most, in perchlorates, where our DFT code's match a calculation with all the electrons."}, "notes": ["A Bader charge is not an oxidation state: in a salt it's usually smaller, and in an alloy it also counts how the atoms share the space.", "Our own script averages the atoms' charges, and gives any maximum of the density on a bond between two like atoms of a non-metal or metalloid to those atoms.", "Electrons between the atoms, as in an electride, count as an atom's unless the density has a maximum there.", "The remaining notes are on the crystal's structure and ground state.", "r²SCAN can give a metal moments that are too large, or that the real one lacks, and can choose the wrong order."], "values": {"mean_charges_e": {"Ca": 1.32, "Mn": 0.29, "Rh": -1.46}, "mean_basin_volumes_Å3": {"Ca": 14.1, "Mn": 18.5, "Rh": 28.2}}, "structure": {"cell": {"a": 4.083, "b": 5.694, "c": 8.862}, "sites": [["Ca", "4i", 0, 0, 0.2979], ["Mn", "2b", 0, 0.5, 0.5], ["Rh", "4g", 0, 0.2643, 0]], "relaxed_in": "r²SCAN", "starting_structure": "a calculated one from the Alexandria database"}, "ground_state": {"method": "r²SCAN", "program": "our DFT code", "energy_above_hull_meV_per_atom": 0, "magnetic_order": "antiferromagnetic"}, "run_times": {"this_property": ["Our DFT code, r²SCAN single point with Bader charges (10 atoms, 432 k-points, spin-polarised): 42 s on 16 vCPUs (AMD EPYC)."]}}